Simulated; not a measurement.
{"formula": "Mg2MnAsO6", "space_group": "P1", "property": "orbital make-up of the electronic states", "method": {"name": "r²SCAN+U (U = 1.7 eV on Mn), with Löwdin's projections of the states", "program": "our DFT code", "known_error": "In our tests on eleven compounds of Cr to Ni, VASP's U, which acts on other orbitals than our DFT code's, gave the d states 1 to 9 points more of the valence edge, in one made the lowest empty state another band's, and moved the d states' centre up by up to 0.4 eV and the anion's p down by up to 0.6 in the five where those were compared, while another choice of orbitals often changes a share by 10 to 60% of itself."}, "notes": ["Our DFT code projects the states on free atoms' orbitals, made orthogonal by Löwdin's method, and our own script averages over energy, so counts and shares are approximate.", "A shell's centre is the mean energy of the middle 80% of its filled states, over all its element's atoms, and its marks are the means around their 10% and 90% points. Its count includes its share of the bonds, so a formally empty shell has one too.", "What a shell has below the lowest energy that is counted, as in the 2s bands of N, O and F, is left out, so its count can be short.", "Energies are from the valence-band top, and states are counted down to −12 eV, or −17 for As 4s. A shell may have gaps between its marks, so its centre is a mean and needn't be a level. Weight in a distant band can pull a mark far out, and the centre too.", "The U lowers the filled states of the shell that it acts on and raises the empty ones, so these figures depend on its size.", "The shares of the highest filled and the lowest empty state are means over any states that are degenerate with them. Those within 0.3 eV can differ, since a flatter band nearby can outweigh that state.", "The rest of the states lies in shells that aren't named, such as most elements' outer s, or in no orbital, as between the atoms. Most metals' empty p shells aren't projected on, so their neighbours' counts and shares take in part of that weight.", "The remaining notes are on the crystal's structure and ground state.", "In our tests on oxides, the gap in r²SCAN with a U missed measured ones by 0.5 eV on average, and was about as often too wide as too narrow.", "r²SCAN+U can choose the wrong magnetic order, or give one to a crystal that really has none."], "caution": "The crystal's structure or ground state is in some doubt; see the notes after the results.", "values": {"filled_shells": {"Mn 3d": {"electrons_per_atom": 4.9, "centre_eV": -3.51, "lower_mark_eV": -5.8, "upper_mark_eV": -0.9}, "As 4s": {"electrons_per_atom": 0.6, "centre_eV": -9.91, "lower_mark_eV": -10.2, "upper_mark_eV": -8.1}, "As 4p": {"electrons_per_atom": 1.1, "centre_eV": -6.11, "lower_mark_eV": -6.8, "upper_mark_eV": -3.8}, "O 2p": {"electrons_per_atom": 5.2, "centre_eV": -3.14, "lower_mark_eV": -6.4, "upper_mark_eV": -1.2}}, "shares_within_0.3_eV_of_the_valence_band_top_percent": {"O 2p": 59, "Mn 3d": 35, "As 4p": 1, "the rest": 5}, "shares_within_0.3_eV_of_the_conduction_band_bottom_percent": {"Mn 3d": 50, "O 2p": 39, "As 4s": 2, "As 4p": 1, "the rest": 7}, "shares_of_the_highest_filled_state_percent": {"O 2p": 62, "Mn 3d": 33, "As 4s": 1, "the rest": 4}, "shares_of_the_lowest_empty_state_percent": {"Mn 3d": 46, "O 2p": 42, "As 4s": 5, "the rest": 7}}, "structure": {"cell": {"a": 4.936, "b": 5.054, "c": 5.236, "alpha": 62.54, "beta": 89.83, "gamma": 61.69}, "sites": [["Mg", "1a", 0, 0, 0], ["Mg", "1a", 0.4881, 0.0138, 0.4838], ["Mn", "1a", 0.2749, 0.4451, 0.8553], ["As", "1a", 0.7862, 0.4241, 0.3743], ["O", "1a", 0.0536, 0.2727, 0.1611], ["O", "1a", 0.1624, 0.2637, 0.6544], ["O", "1a", 0.424, 0.5209, 0.1594], ["O", "1a", 0.5695, 0.5253, 0.65], ["O", "1a", 0.697, 0.8619, 0.1847], ["O", "1a", 0.8845, 0.973, 0.6316]], "relaxed_in": "r²SCAN+U (U = 1.7 eV on Mn)", "starting_structure": "a calculated one from the Alexandria database"}, "ground_state": {"method": "r²SCAN+U", "program": "our DFT code", "energy_above_hull_meV_per_atom": 92, "magnetic_order": "antiferromagnetic"}, "notes_on_the_results": {"notes": ["The remaining notes are on the crystal's structure and ground state.", "The electrons with a U may settle in several states, and this is the lowest that a search found in this cell."]}, "run_times": {"this_property": ["Our DFT code, r²SCAN+U single point with density of states (20 atoms, 100 k-points, 968-point k-mesh for the density of states, spin-polarised): 1.9 min on 16 vCPUs (AMD EPYC)."]}}